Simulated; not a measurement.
{"formula": "VAuGa", "space_group": "C2/m", "property": "orbital make-up of the electronic states", "method": {"name": "r²SCAN, with Löwdin's projections of the states", "program": "our DFT code", "known_error": "In our tests on 61 crystals, our DFT code and VASP agreed within 0.05 eV on a centre and 1 point on a share nine times in ten, but another choice of orbitals often changes a share by 10 to 60% of itself, and typically moves a centre by 0.1 eV, or by 0.3 for an early metal's d and 0.7 for a metal's p."}, "notes": ["Our DFT code projects the states on free atoms' orbitals, made orthogonal by Löwdin's method, and our own script averages over energy, so counts and shares are approximate.", "A shell's centre is the mean energy of the middle 80% of its filled states, over all its element's atoms, and its marks are the means around their 10% and 90% points. Its count includes its share of the bonds, so a formally empty shell has one too.", "Energies are from the Fermi level, and states are counted down to −12 eV, or −17 for V 3d, Ga 4s and Ga 4p. A shell may have gaps between its marks, so its centre is a mean and needn't be a level. Weight in a distant band can pull a mark far out, and the centre too.", "Densities of states are of both spins, and are converged to about 5%, except beside narrow peaks and in dips. Those at the Fermi level are averaged over about 0.1 eV, so beside a steep edge they take in its tail.", "The rest of the states lies in shells that aren't named, such as most elements' outer s, or in no orbital, as between the atoms. Most metals' empty p shells aren't projected on, so their neighbours' counts and shares take in part of that weight.", "These states are calculated without spin–orbit coupling, which would split Au 5d.", "The remaining notes are on the crystal's structure and ground state.", "r²SCAN can give a metal moments that are too large, or that the real one lacks, and can choose the wrong order.", "r²SCAN's large moments on V made several metals' volumes over 5% too large in our tests."], "structure": {"cell": {"a": 12.911, "b": 3.625, "c": 4.043, "beta": 96.11}, "sites": [["V", "2a", 0, 0, 0], ["V", "2d", 0, 0.5, 0.5], ["Au", "4i", 0.164, 0, 0.5743], ["Ga", "4i", 0.3459, 0, 0.9383]], "relaxed_in": "r²SCAN", "starting_structure": "a calculated one from the Alexandria database"}, "values": {"filled_shells": {"V 3d": {"electrons_per_atom": 4.0, "centre_eV": -1.67, "lower_mark_eV": -4.5, "upper_mark_eV": -0.6}, "Au 5d": {"electrons_per_atom": 9.5, "centre_eV": -5.5, "lower_mark_eV": -6.8, "upper_mark_eV": -3.8}, "Ga 4s": {"electrons_per_atom": 1.3, "centre_eV": -7.04, "lower_mark_eV": -9.8, "upper_mark_eV": -2.3}, "Ga 4p": {"electrons_per_atom": 2.4, "centre_eV": -3.85, "lower_mark_eV": -7.8, "upper_mark_eV": -0.8}}, "states_at_the_fermi_level_per_eV_per_atom": 0.32, "mean_states_per_eV_per_atom_in_ranges_from_the_fermi_level": {"−1.5 to 0 eV": 0.69, "−0.3 to 0 eV": 0.31, "0 to 0.3 eV": 0.38, "0 to 1.5 eV": 0.53}, "shares_at_the_fermi_level_percent": {"V 3d": 53, "Ga 4p": 24, "Au 5d": 8, "Ga 4s": 5, "the rest": 11}, "states_at_the_fermi_level_per_eV_per_atom_of_its_element": {"V 3d": 0.51, "Au 5d": 0.072, "Ga 4s": 0.043, "Ga 4p": 0.23}}, "ground_state": {"method": "r²SCAN", "program": "our DFT code", "energy_above_hull_meV_per_atom": 0, "magnetic_order": "antiferromagnetic"}, "notes_on_the_results": {"notes": ["Within 1.5 eV of the Fermi level the density of states, per eV and atom and averaged over about 0.1 eV, is highest (1.07) at −1.25 eV. It stays above half of that from −1.88 to −0.58 eV, which reaches beyond those 1.5 eV. Within 1.5 eV of the Fermi level it is lowest (0.30) at −0.10 eV."]}, "run_times": {"this_property": ["Our DFT code, r²SCAN single point with density of states (12 atoms, 270 k-points, 1,440-point k-mesh for the density of states, spin-polarised): 67 s on 16 vCPUs (AMD EPYC)."]}}